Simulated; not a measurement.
{"formula": "Nd6N3S4Cl", "space_group": "Pnma", "property": "Bader charges", "method": {"name": "r²SCAN, with Bader's analysis of the density", "program": "our DFT code", "known_error": "In our tests on ten compounds of lanthanides with 4f in the core, our DFT code's charge on the lanthanide was 0.03 to 0.08 e higher than VASP's, and no other element's differed by more."}, "notes": ["Sites are numbered by element in the order of the structure's list, and are given only where an element's atoms differ by 0.05 e or more.", "A Bader charge is not an oxidation state: in a salt it's usually smaller, and in an alloy it also counts how the atoms share the space.", "Our own script averages the atoms' charges, and gives any maximum of the density on a bond between two like atoms of a non-metal or metalloid to those atoms.", "The remaining notes are on the crystal's structure and ground state.", "Nd is calculated as trivalent, with its 4f electrons held in the core, so their moment and levels are left out. Its PAW file is pslibrary's, regenerated with an added f projector that was set by agreement with VASP.", "The gap in r²SCAN is typically 20 to 30% too narrow, by our tests."], "values": {"mean_charges_e": {"Nd": 1.92, "N": -1.74, "S": -1.35, "Cl": -0.84}, "charges_of_unlike_sites_e": {"Nd1": 1.85, "Nd2": 1.97, "Nd3": 1.94, "Nd4": 1.98, "Nd5": 1.87, "Nd6": 1.88, "N1": -1.79, "N2": -1.71, "N3": -1.73, "S1": -1.3, "S2": -1.38, "S3": -1.39, "S4": -1.34}, "mean_basin_volumes_Å3": {"Nd": 19.4, "N": 18.4, "S": 29.4, "Cl": 26.2}}, "structure": {"cell": {"a": 11.751, "b": 4.02, "c": 26.696}, "sites": [["Nd", "4c", 0.0548, 0.25, 0.1912], ["Nd", "4c", 0.0567, 0.25, 0.9259], ["Nd", "4c", 0.0885, 0.25, 0.4597], ["Nd", "4c", 0.1166, 0.25, 0.7054], ["Nd", "4c", 0.2658, 0.25, 0.0655], ["Nd", "4c", 0.2653, 0.25, 0.3311], ["N", "4c", 0.3876, 0.25, 0.2602], ["N", "4c", 0.402, 0.25, 0.0097], ["N", "4c", 0.4395, 0.25, 0.3759], ["S", "4c", 0.2851, 0.25, 0.8968], ["S", "4c", 0.3175, 0.25, 0.6413], ["S", "4c", 0.3545, 0.25, 0.5071], ["S", "4c", 0.4565, 0.25, 0.1348], ["Cl", "4c", 0.368, 0.25, 0.7678]], "relaxed_in": "r²SCAN", "starting_structure": "a calculated one from the Materials Project"}, "ground_state": {"method": "r²SCAN", "program": "our DFT code", "energy_above_hull_meV_per_atom": 59, "magnetic_order_without_4f_moments": "none"}, "run_times": {"this_property": ["Our DFT code, r²SCAN single point with Bader charges (56 atoms, 42 k-points): 2.6 min on 16 vCPUs (Intel Xeon)."]}}